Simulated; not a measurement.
{"series": "on several surfaces: first AlMe₂(OiPr) monomer binds at X–H and loses Me as CH₄; and in this step O₃ enters a C–H bond of the grafted group's Me", "what_changes": "the surface", "about": "These values are gathered from the members' own records, and the series may have further members that aren't given here. A pair of members is compared in the methods that have both. The methods disagree on it if two put it in opposite orders, each by more than any stated margin, and it's otherwise too close to tell if one is within that margin. Signs are counted likewise. A percentage is null where the mean size is within the margin. Agreement between methods doesn't show that they're right.", "quantities": [{"quantity": "the adsorption energy, in eV", "methods_and_checks": ["Plane-wave PAW DFT on slabs in the DFT code, with no zero-point terms. A learned potential proposed the structures, r²SCAN+rVV10 converged them, and any other method is a single point on those. This sort of step hasn't been checked against measurements. Where 17 of our saddles' energies from the gas were set against experiments, mostly for small molecules on silicon and metals, r²SCAN+rVV10 was off by 0.38 eV on average (70% of their mean size), and too low in 16. On the same structures the error was 0.30 eV (55%) in rev-vdW-DF2, 0.28 eV (51%) in RPBE. RPBE has no dispersion term, so can put a state that dispersion binds, as it does a large adsorbed molecule, far too high. The methods' agreement is therefore also counted without it."], "members": [{"member": "hydroxylated α-Al₂O₃(0001), with 15.3 bridging OH per nm²", "note": "Its own record lists a doubt. In its adsorbed state the surface is already a radical, so the gas has begun to react. The program warned of one of its states in rev-vdW-DF2 and RPBE.", "r²SCAN+rVV10": -1.22, "HSE06-D3(BJ)": -0.89, "rev-vdW-DF2": -0.72, "RPBE": -0.1, "ωB97M-V": -0.99}, {"member": "α-cristobalite SiO₂(101) with 4.9 single silanols per nm²", "note": "Its own record lists a doubt.", "r²SCAN+rVV10": -0.43, "HSE06-D3(BJ)": -0.28, "rev-vdW-DF2": -0.36, "RPBE": 0.08}], "agreement": {"margin": 0.03, "all methods but RPBE": {"on_each_member's_sign": {"agree": 2, "disagree": 0}, "on_each_pair's_order": {"agree": 1, "disagree": 0}}, "all methods": {"on_each_member's_sign": {"agree": 1, "disagree": 1}, "on_each_pair's_order": {"agree": 1, "disagree": 0}}, "HSE06-D3(BJ) against r²SCAN+rVV10": {"on_each_member's_sign": {"agree": 2, "disagree": 0}, "on_each_pair's_order": {"agree": 1, "disagree": 0}, "mean_difference": 0.24, "mean_absolute_difference_as_percent_of_the_mean_size": 29.1, "mean_absolute_difference_in_changes_between_members_as_percent_of_their_mean_size": 22.8}, "rev-vdW-DF2 against r²SCAN+rVV10": {"on_each_member's_sign": {"agree": 2, "disagree": 0}, "on_each_pair's_order": {"agree": 1, "disagree": 0}, "mean_difference": 0.285, "mean_absolute_difference_as_percent_of_the_mean_size": 34.5, "mean_absolute_difference_in_changes_between_members_as_percent_of_their_mean_size": 54.4}, "RPBE against r²SCAN+rVV10": {"on_each_member's_sign": {"agree": 1, "disagree": 1}, "on_each_pair's_order": {"agree": 1, "disagree": 0}, "mean_difference": 0.815, "mean_absolute_difference_as_percent_of_the_mean_size": 98.8, "mean_absolute_difference_in_changes_between_members_as_percent_of_their_mean_size": 77.2}}}, {"quantity": "the reaction energy, in eV", "methods_and_checks": ["Plane-wave PAW DFT on slabs in the DFT code, with no zero-point terms. A learned potential proposed the structures, r²SCAN+rVV10 converged them, and any other method is a single point on those. This sort of step hasn't been checked against measurements. Where 17 of our saddles' energies from the gas were set against experiments, mostly for small molecules on silicon and metals, r²SCAN+rVV10 was off by 0.38 eV on average (70% of their mean size), and too low in 16. On the same structures the error was 0.30 eV (55%) in rev-vdW-DF2, 0.28 eV (51%) in RPBE. RPBE has no dispersion term, so can put a state that dispersion binds, as it does a large adsorbed molecule, far too high. The methods' agreement is therefore also counted without it."], "members": [{"member": "hydroxylated α-Al₂O₃(0001), with 15.3 bridging OH per nm²", "note": "Its own record lists a doubt.", "r²SCAN+rVV10": -2.24, "HSE06-D3(BJ)": -2.2, "rev-vdW-DF2": -2.02, "RPBE": -1.19, "ωB97M-V": -2.41}, {"member": "α-cristobalite SiO₂(101) with 4.9 single silanols per nm²", "note": "Its own record lists a doubt.", "r²SCAN+rVV10": -2.35, "HSE06-D3(BJ)": -2.31, "rev-vdW-DF2": -2.11, "RPBE": -1.37}], "agreement": {"margin": 0.03, "all methods but RPBE": {"on_each_member's_sign": {"agree": 2, "disagree": 0}, "on_each_pair's_order": {"agree": 1, "disagree": 0}}, "all methods": {"on_each_member's_sign": {"agree": 2, "disagree": 0}, "on_each_pair's_order": {"agree": 1, "disagree": 0}}, "HSE06-D3(BJ) against r²SCAN+rVV10": {"on_each_member's_sign": {"agree": 2, "disagree": 0}, "on_each_pair's_order": {"agree": 1, "disagree": 0}, "mean_difference": 0.04, "mean_absolute_difference_as_percent_of_the_mean_size": 1.7, "mean_absolute_difference_in_changes_between_members_as_percent_of_their_mean_size": 0.0}, "rev-vdW-DF2 against r²SCAN+rVV10": {"on_each_member's_sign": {"agree": 2, "disagree": 0}, "on_each_pair's_order": {"agree": 1, "disagree": 0}, "mean_difference": 0.23, "mean_absolute_difference_as_percent_of_the_mean_size": 10.0, "mean_absolute_difference_in_changes_between_members_as_percent_of_their_mean_size": 18.2}, "RPBE against r²SCAN+rVV10": {"on_each_member's_sign": {"agree": 2, "disagree": 0}, "on_each_pair's_order": {"agree": 1, "disagree": 0}, "mean_difference": 1.02, "mean_absolute_difference_as_percent_of_the_mean_size": 44.2, "mean_absolute_difference_in_changes_between_members_as_percent_of_their_mean_size": 63.6}}}]}